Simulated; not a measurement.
{"material": "amorphous Sn₆₀Mg₂₄Ge₁₆ oxide", "nominal_atomic_percent": {"Ge": 5.8, "Mg": 8.7, "O": 63.77, "Sn": 21.74}, "how_its_cells_were_made": "The learned potential PET-MAD-S 1.6 cooled 6 melts of about 101 atoms (starting temperature 2900 to 3500 K) at 64 to 77 K/ps, with its pressure corrected to DFT's, to 45% of their starting temperature, and then to 300 K in a few ps. VASP, in r²SCAN+rVV10 without spin, then relaxed each glass's atoms and volume at 0 K. Springs kept the hot anions from pairing. So fast a quench leaves more disorder than a real glass has, and the composition may really crystallise or unmix.", "cell": "Number 4 of 6. One cell's values scatter about the glass's.", "atoms_in_the_cell": {"Ge": 6, "Mg": 9, "O": 65, "Sn": 22}, "structure": {"method": "A learned potential's quench, last relaxed in r²SCAN+rVV10 by our DFT code.", "cubic_cell_side_angstrom": 10.788, "positions_angstrom": {"Ge": [[7.65, 0.13, 8.1], [5.79, 8.82, 7.0], [7.62, 0.6, 0.29], [3.85, 4.27, 2.25], [1.32, 8.18, 2.1], [2.05, 0.26, 9.05]], "Mg": [[10.69, 0.69, 1.16], [6.07, 7.47, 9.51], [5.07, 0.82, 5.44], [3.1, 1.58, 0.51], [6.95, 9.28, 4.05], [0.77, 6.6, 7.27], [1.46, 4.58, 4.5], [10.43, 0.38, 6.35], [5.57, 1.77, 2.55]], "O": [[0.78, 9.91, 5.15], [9.64, 7.1, 1.42], [1.23, 9.51, 9.63], [5.69, 5.57, 10.12], [1.58, 1.47, 1.84], [8.43, 9.12, 2.83], [7.19, 1.84, 1.4], [10.17, 4.68, 1.89], [7.98, 3.28, 3.56], [9.4, 2.01, 5.75], [8.8, 8.12, 9.86], [10.05, 8.18, 7.02], [0.34, 9.63, 2.21], [0.32, 3.02, 7.56], [6.75, 7.48, 0.62], [2.65, 3.12, 8.88], [7.9, 3.43, 7.69], [2.99, 8.56, 2.45], [1.01, 1.3, 10.01], [8.96, 10.38, 5.05], [3.1, 6.02, 8.86], [1.7, 0.28, 7.31], [10.35, 4.66, 4.58], [1.65, 2.65, 5.05], [4.46, 6.08, 1.75], [4.59, 9.91, 6.44], [9.96, 5.61, 7.1], [4.69, 4.57, 7.4], [6.77, 9.37, 8.37], [7.7, 4.41, 0.54], [6.96, 8.28, 5.83], [4.99, 7.49, 7.75], [9.4, 10.65, 8.03], [5.02, 5.9, 4.87], [7.49, 5.92, 3.03], [5.66, 4.05, 2.52], [4.08, 1.97, 6.76], [2.25, 8.09, 7.5], [3.8, 2.68, 3.17], [7.42, 6.41, 8.29], [3.74, 3.56, 0.61], [1.53, 7.19, 0.68], [7.85, 5.18, 5.69], [0.59, 7.31, 3.46], [5.45, 8.5, 3.0], [3.31, 0.1, 4.62], [3.21, 7.68, 5.22], [4.2, 8.35, 10.44], [6.62, 9.97, 0.66], [6.04, 2.91, 5.27], [3.56, 0.33, 9.81], [9.73, 2.29, 0.13], [9.13, 10.47, 0.38], [4.29, 0.48, 1.72], [7.35, 1.14, 9.46], [0.48, 7.05, 9.22], [9.19, 7.39, 4.71], [9.61, 1.44, 2.72], [2.75, 5.26, 3.25], [6.74, 0.91, 6.84], [2.13, 5.11, 6.34], [9.57, 4.71, 9.6], [1.23, 4.53, 10.62], [6.46, 0.51, 3.95], [5.81, 3.2, 9.24]], "Sn": [[2.45, 7.74, 9.62], [10.11, 9.08, 4.02], [10.22, 8.89, 8.84], [0.26, 3.15, 9.61], [2.58, 9.53, 6.02], [6.54, 4.58, 4.34], [9.46, 3.89, 6.32], [8.34, 8.62, 0.94], [8.87, 3.12, 1.71], [4.11, 4.37, 9.52], [3.83, 6.23, 6.69], [2.37, 3.01, 6.93], [10.64, 5.9, 0.1], [5.9, 2.84, 7.26], [9.56, 6.0, 3.3], [8.46, 6.91, 6.6], [6.39, 5.68, 1.31], [8.3, 1.34, 4.23], [7.53, 4.62, 9.28], [2.33, 1.41, 3.59], [4.73, 9.41, 1.3], [4.04, 7.08, 3.48]]}}, "density": {"method": "The volume that VASP's r²SCAN+rVV10 gave after the learned potential's quench.", "known_error": "It was 4% from the measured density (root mean square) in 45 oxide glasses and dense films.", "g_per_cm3": 5.7}, "thermal_conductivity": {"method": "Calculated by the harmonic theory of Allen and Feldman, in r²SCAN+rVV10 without spin, by our plane-wave PAW DFT code. That relaxed the cell's atoms again at its volume, to 0.003 eV/Å, and found its force constants by perturbation theory, at 500 eV and Γ. They were interpolated to 4×4×4 wavevectors, with the long-ranged forces of the Born charges. A mode's diffusivity sums its couplings to the others by the heat flux, and we gave that sum's delta function a Gaussian's standard deviation of 1.1 meV, which is four spacings of the lower half of the modes. The modes have Bose–Einstein statistics, and the structure is frozen at every temperature. Anharmonicity, the long free paths of sound waves, any electrons' heat and a film's interfaces are left out.", "known_error": "It usually reads low, and it failed its check on films. For about 55 bulk oxide glasses at room temperature, it gave a median 0.8 of the measured value, and 0.65 to 1.1 for eight in ten. About a quarter of those were measured as diffusivities, which we multiplied by our own heat capacities. For 19 oxide and nitride films the median was 0.8 too, but that range was 0.5 to 1.6, and it predicted the changes between one laboratory's films no better than assuming none. In–Zn and In–Ga–Zn oxides read 0.45 to 0.75, and no oxide of Hf or Zr could be checked. Other temperatures are nearly unchecked, and the cold values can be much lower still, as Si₃N₄'s was at 100 K.", "at_300_k_w_per_m_k": 0.819, "along_x_y_and_z_at_300_k_w_per_m_k": [0.76, 0.802, 0.895], "by_temperature_w_per_m_k": {"100 K": 0.425, "150 K": 0.584, "200 K": 0.692, "250 K": 0.767, "300 K": 0.819, "400 K": 0.883, "500 K": 0.918, "600 K": 0.939}}, "dielectric_response": {"method": "Perturbation theory in r²SCAN+rVV10 by our DFT code, on a shifted 2×2×2 mesh, with the ions' part from the harmonic modes at Γ. One soft mode can dominate that part in a cell.", "known_error": "These weren't themselves checked against measurements. In 356 oxide cells both constants were a median 2% above those of a method in VASP, whose static constant erred by about 25% against measured oxides. That one was 1.6 to 1.8 times too high for five of nine films with much La or Zr, and only 0.4 to 0.6 of the four highest measured constants, those of Nb₂O₅, SrTa₂O₆, LaLuO₃ and a bismuth borate.", "electronic_dielectric_constant": 3.85, "static_dielectric_constant": 14.6, "mean_born_charges_e": {"Ge": 3.36, "Mg": 2.18, "O": -1.98, "Sn": 4.03}}, "run_times": ["r²SCAN+rVV10 relaxation, perturbation theory with a field and Allen–Feldman sums in our DFT code (102 atoms): 634 s on 16 vCPUs (AMD EPYC)."]}